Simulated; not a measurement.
{"formula": "FeRhPt6", "space_group": "P4/mmm", "property": "magnetic ground state among collinear orders", "method": {"name": "r²SCAN", "program": "dft", "known_error": "On metals of V to Ni other than oxides and halides in our tests, it told rightly whether a magnet has a net moment or is an antiferromagnet in 82 of 96, made strong magnets' net moments 14% too large on average, and gave moments to 13 of 22 that have no magnetic order. Its competing phases and elements may have used any of our builds. Put on one zero, their energies agreed within 0.13 meV per atom in nine of ten, but about one magnetic run in fifty ended in another state."}, "notes": ["The moments are spins alone, and a site's is that within a sphere whose radius is about 0.4 of its atom's shortest bond.", "A label such as Pt1 counts that element's sites, in the structure's order.", "The values with spin–orbit coupling rest on a further run, with no atom moved and the spins started along c. All the others leave it out.", "Moments that are too large can reverse the polarisation's sign, as they do in iron.", "r²SCAN puts the magnetic metals Cr, Fe and Co too low in energy beside many of their compounds, so one that has been made can seem unstable, most of all where that element is among its competing phases.", "In our tests r²SCAN made most magnetic metals' net moments too large, a few by over half. A weak moment can be several times too large, and even a large one may not be real.", "The magnetic orders were compared without spin–orbit coupling, which is strong on Rh, and can change which is lowest."], "caution": "Some of these results are doubtful; see the notes after them.", "structure": {"cell": {"a": 5.529, "c": 3.884}, "sites": [["Fe", "1a", 0, 0, 0], ["Rh", "1c", 0.5, 0.5, 0], ["Pt", "2f", 0, 0.5, 0], ["Pt", "4k", 0.2473, 0.2473, 0.5]], "relaxed_in": "r²SCAN", "starting_structure": "a calculated one from the Alexandria database"}, "values": {"magnetic_order": "ferromagnetic", "kind_of_order_is_decided_in_this_method": true, "net_moment_μB_per_formula_unit": 6.84, "magnetisation_T": 0.67, "site_moments_μB": {"Fe": 3.53, "Rh": 0.91, "Pt1": 0.42, "Pt2": 0.44}, "spin_polarisation_at_fermi_level_percent": -31, "with_spin_orbit": {"sizes_of_spin_moments_μB": {"Fe": 3.52, "Rh": 0.66, "Pt": 0.36}, "net_spin_moment_μB_per_formula_unit": 6.14}, "without_it_on_the_same_k_points": {"sizes_of_spin_moments_μB": {"Fe": 3.54, "Rh": 0.93, "Pt": 0.44}, "net_spin_moment_μB_per_formula_unit": 6.87}, "list_of_orders": [{"order": "parallel spins", "energy_meV_per_magnetic_atom": 0}, {"order": "parallel spins on Fe with Rh opposed", "energy_meV_per_magnetic_atom": 15.2}, {"order": "spins opposed in all of the Fe–Fe pairs at 3.88 Å and none at 5.53 Å", "energy_meV_per_magnetic_atom": 31}, {"order": "spins opposed in none of the Fe–Fe pairs at 3.88 Å and all at 5.53 Å", "energy_meV_per_magnetic_atom": 38}]}, "ground_state": {"method": "r²SCAN", "program": "dft", "energy_above_hull_meV_per_atom": 32}, "notes_on_the_results": {"notes": ["By their coarse meshes of k-points, the list's energies can be several meV off.", "The polarisation is averaged over about 0.1 eV, and is negative since it favours the minority spin.", "This is the lowest state found from nine collinear starts. The list's distances and energies, per Fe, are from rougher runs with fewer k-points, on the structure relaxed from parallel spins. With the two compared states relaxed and with the full k-points, the best other state lies 32 meV per Fe higher. The list leaves out further states, from +45 up."]}}